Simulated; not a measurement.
{"formula": "Ti2PdCu", "space_group": "Pmmm", "property": "a calculation that gave no result", "of": {"calculation": "magnetocrystalline anisotropy", "settings": {"functional": "r2SCAN", "self-consistent": false}}, "method": {"name": "magnetocrystalline anisotropy, for the crystal as relaxed in r²SCAN", "program": "dft"}, "notes": ["The remaining notes are on the crystal's structure and ground state.", "r²SCAN can give a metal moments that are too large, or that the real one lacks, and can choose the wrong order."], "structure": {"cell": {"a": 2.804, "b": 3.839, "c": 5.497}, "sites": [["Ti", "2q", 0, 0, 0.2608], ["Pd", "1f", 0.5, 0.5, 0], ["Cu", "1h", 0.5, 0.5, 0.5]], "relaxed_in": "r²SCAN", "starting_structure": "a calculated one from the Alexandria database"}, "ground_state": {"method": "r²SCAN", "program": "dft", "energy_above_hull_meV_per_atom": 65, "magnetic_order": "antiferromagnetic"}, "notes_on_the_results": {"notes": ["The anisotropy is not settled, since the spins' response to spin–orbit coupling could not be solved."]}, "run_times": {"this_calculation": ["r²SCAN single point with force-theorem magnetic anisotropy, stopped by an error (8 atoms, 468 k-points, spin-polarised): 46 s on 16 vCPUs (Intel Xeon)."]}}